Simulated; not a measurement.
{"formula": "MgPtIn5", "space_group": "P4/mmm", "property": "Bader charges", "method": {"name": "r²SCAN, with Bader's analysis of the density", "program": "our DFT code", "known_error": "In our tests on over 100 crystals, our DFT code's and VASP's mean charges of an element differed by 0.01 e in the median, and by about 0.3 e at most, in perchlorates, where our DFT code's match a calculation with all the electrons."}, "notes": ["Sites are numbered by element in the order of the structure's list, and are given only where an element's atoms differ by 0.05 e or more.", "A Bader charge is not an oxidation state: in a salt it's usually smaller, and in an alloy it also counts how the atoms share the space.", "Our own script averages the atoms' charges, and gives any maximum of the density on a bond between two like atoms of a non-metal or metalloid to those atoms.", "Electrons between the atoms, as in an electride, count as an atom's unless the density has a maximum there.", "The values leave out spin–orbit coupling."], "values": {"mean_charges_e": {"Mg": 1.46, "Pt": -1.27, "In": -0.04}, "charges_of_unlike_sites_e": {"In1": -0.53, "In2": 0.09}, "mean_basin_volumes_Å3": {"Mg": 8.2, "Pt": 25.4, "In": 25.8}}, "structure": {"cell": {"a": 4.622, "c": 7.609}, "sites": [["Mg", "1a", 0, 0, 0], ["Pt", "1b", 0, 0, 0.5], ["In", "1c", 0.5, 0.5, 0], ["In", "4i", 0, 0.5, 0.2926]], "relaxed_in": "r²SCAN", "starting_structure": "a calculated one from the Alexandria database"}, "ground_state": {"method": "r²SCAN", "program": "our DFT code", "energy_above_hull_meV_per_atom": 82, "magnetic_order": "none"}, "run_times": {"this_property": ["Our DFT code, r²SCAN single point with Bader charges (7 atoms, 576 k-points): 11 s on 4 vCPUs (AMD EPYC)."]}}